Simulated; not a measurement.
{"formula": "Sc4Ru3Cu", "space_group": "P4/mmm", "property": "Mössbauer parameters", "of": {"nucleus": "99Ru"}, "method": {"name": "r²SCAN", "program": "dft", "known_error": "In our tests its isomer shifts missed 11 measured ones by 0.06 mm/s on average, of a range of 1.9."}, "notes": ["The parameters are for atoms at rest. Velocities are for the γ ray of 89.4 keV. The coupling is eQVzz, for the excited level's tabulated quadrupole moment Q of +231 mb (Stone, IAEA, INDC(NDS)-0833, 2021). A site's number counts its element's sites in the structure's order.", "The isomer shift is against Ru metal, from the density at the nucleus by a straight line that is fitted to the measured shifts of 11 sites. Four of those are complex ions, which we calculated in salts of our own choice. We haven't compared this nucleus's calculated couplings with measured ones."], "values": {"sites": {"Ru1": {"isomer_shift_mm_per_s": -0.11, "quadrupole_coupling_mm_per_s": -0.06, "Vzz_1e21_V_per_m2": -0.81, "asymmetry": 0, "Vzz_axis": "along c"}, "Ru2": {"isomer_shift_mm_per_s": -0.01, "quadrupole_coupling_mm_per_s": -0.61, "Vzz_1e21_V_per_m2": -7.93, "asymmetry": 0, "Vzz_axis": "along c"}, "Ru3": {"isomer_shift_mm_per_s": -0.02, "quadrupole_coupling_mm_per_s": 0.58, "Vzz_1e21_V_per_m2": 7.48, "asymmetry": 0, "Vzz_axis": "along c"}}, "mean_isomer_shift_mm_per_s": -0.05}, "structure": {"cell": {"a": 4.527, "c": 6.394}, "sites": [["Sc", "4i", 0, 0.5, 0.2445], ["Ru", "1a", 0, 0, 0], ["Ru", "1b", 0, 0, 0.5], ["Ru", "1c", 0.5, 0.5, 0], ["Cu", "1d", 0.5, 0.5, 0.5]], "relaxed_in": "r²SCAN", "starting_structure": "a calculated one from the Alexandria database"}, "ground_state": {"method": "r²SCAN", "program": "dft", "energy_above_hull_meV_per_atom": 0, "magnetic_order": "none"}, "notes_on_the_results": {"notes": ["At Ru1, a coarser mesh of k-points changes the quadrupole coupling by 0.01 mm/s.", "By Löwdin's projections, Ru1's d orbitals hold 7.60 electrons, and dxy + dx²−y² − (dxz + dyz)/2 − dz² is −0.02, with z along the axis of Vzz; Ru2's d orbitals hold 7.69 electrons, and dxy + dx²−y² − (dxz + dyz)/2 − dz² is 0.00, with z along the axis of Vzz; Ru3's d orbitals hold 7.64 electrons, and dxy + dx²−y² − (dxz + dyz)/2 − dz² is −0.02, with z along the axis of Vzz. These counts move charge from anions to cations, so they compare only between sites with like neighbours, and to about 0.03 electron. A positive imbalance makes Vzz more positive, but uneven p orbitals, which aren't counted, often outweigh it."]}, "run_times": {"this_property": ["r²SCAN single point with electric field gradients (8 atoms, 2,916 k-points): 19 s on 16 vCPUs (AMD EPYC).", "r²SCAN single point with electric field gradients (8 atoms, 1,372 k-points): 28 s on 4 vCPUs (AMD EPYC).", "r²SCAN single point (8 atoms, 640 k-points): 26 s on 4 vCPUs (AMD EPYC).", "Together these used 8.7 vCPU-minutes."]}}